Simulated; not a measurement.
{"film": "Ir", "face": "Ir(111)", "precursor": "Ir(hfac)(CO)2", "co_reactants": ["NH3"], "abbreviations": {"Hhfac": "hexafluoroacetylacetone (enol), C5H2O2F6", "hfac": "hexafluoroacetylacetonate, C5HO2F6"}, "about": "A calculated cycle of thermal atomic layer deposition (ALD), in growth on one face of the film itself, so it says nothing of nucleation on another material. Its values are calculated, and use a measurement only where they say so. The precursor and the process may never have been tried, and volatility wasn't calculated. * marks an adsorbed species, (g) a gas and (s) a solid. Formulas show which atoms are joined, and no multiple bonds.", "caveat": "In rev-vdW-DF2's tests of this slab with Cl, CO and an adatom, a finer k-mesh than the energies' moved an energy of adsorption by up to 0.02 eV (1.0%), a wider cell (where the site was the same) by 0.05 eV (2.3%), and more held layers by 0.06 eV (2.9%), where the percentages are of those energies' mean size.", "series": ["Thermal ALD on Ir(111) with NH3, in which the metal's precursor changes", "Thermal ALD on Ir(111) from Ir(hfac)(CO)2, in which the co-reactant changes", "Thermal ALD from Ir(hfac)(CO)2 and NH3, in which the film or its face changes"], "conditions": "Ir(hfac)(CO)2 at 10 Pa for 2 s, then NH3 at 100 Pa for 10 s, each followed by 5 s in vacuum.", "method": {"slab": "The slab was cut from the crystal at rev-vdW-DF2's lattice (a = 3.859 Å), and is 11.1 Å thick, with its lowest 67% of atoms held.", "dft": "Plane-wave PAW DFT in our DFT code. Each adsorbed fragment and each step was calculated alone on a slab about 11 to 14 Å wide. Learned potentials proposed poses and paths, and rev-vdW-DF2 gave the structures and the adsorbates' harmonic vibrations. r²SCAN+rVV10, optB88-vdW and RPBE are single points on those. optB88-vdW is close kin to rev-vdW-DF2, so their agreement shows little. RPBE has no dispersion, and can leave a molecule unbound on those structures, which acts as a false barrier to its landing, so its kinetics means little for bulky precursors.", "network": "The steps were listed by rule: the loss of each ligand, the scissions of small fragments, chosen transfers of H and of ligands, and the ways to volatile products. A step outside that list may be faster. A metal complex or silane that any of our cycles doses is taken only in the pose in which it lands, even where a step makes it on the face. Some have a form that is lower by 0.2 to about 2 eV, so such a step can be far too slow. A larger ligand breaks down only by the one or two routes that a rough search with the learned potential PET-MAD found easiest, and takes H in one order. That choice matters: for one Ru precursor, adding other cycles' carbon fragments cut the growth 7 to 600 times, and the precursor's own deposition thousands of times.", "rates": "Harmonic transition-state theory, on the adsorbates' own modes less a saddle's lowest, with those under 50 cm⁻¹ raised to that, and ideal gases with their full entropy. There's no tunnelling, and equivalent paths count once. Diffusion and a molecule's landing in its adsorbed state are assumed to have no barrier. An atom joins or leaves a solid, with no barrier, as a bare adatom. On a flat face a lone one usually lies well above the solid, so the last ligand may leave more easily at a real step or island. A metal atom can also do so with one of the face's O, as at a kink, and in a further run with one halogen. Either can give etching, which may or may not be real. Where DFT's layers of a compound film's own elements, or of Al or Zn, gather into islands, atoms also pass straight between those and the solids, which can speed etching as well as growth, though a step's values are a lone adatom's. Other atoms first have to leave theirs.", "simulation": "Our own mean-field rate equations, with 15 sites a nm² and nothing fitted to measurements, ran from the clean face for up to 100 cycles. Residues can go on building up for thousands, so even a growth that isn't marked as still changing may later fall, or stop. By-products never return, one with a metal, Si or B but no C or H leaves no faster than its vapour pressure in that functional allows (where it isn't also a reactant, and the calculated solids and 100 Pa of O2 can make it up; RPBE's is often many powers of ten above the others', and can give false etching), and the face keeps its structure. In a cycle, residues stay on top and block the face, and a solid that their chemical potentials favour is only noted. The precursor was also run by itself, on the steps that all its cycles on this face share, and once more with its metal's carbides, nitrides, oxides and phosphides free to grow and one atomic layer of the film within reach. Any carbon of its own can also become graphite, with no barrier, in a third such run, and in no other. In those three its own O, and its N except on a nitride, are crowded as its other fragments are. No other solid has a surface of its own, so the model can miss the growth of an oxide that ends a real window. The cycles ended sooner only where they repeated exactly, or were very slow to integrate. Any others are marked as still changing if their deposit varied by over 5% plus 0.005 atoms a nm² in the last 30, unless they swing. A swing's mean can depend on the time steps. Bare foreign adatoms that are under 1e-20 a site name no solid, unless the face also holds islands of them, or bare carbon chains.", "crowding": "A fragment's binding weakens as in DFT's layers of it, or of one with the same two or more atoms other than H, and steeply beyond the densest, which a small cell can make too sharp for a large ligand. Any other, and NH3, is raised by the layer's spreading pressure times its van der Waals footprint, and if it's volatile by at most its binding. Any attraction in DFT's layers is left out, unless single atoms gather into islands. A gas with a calculated vapour pressure counts as volatile above 1e-4 Pa, a sharp switch that can itself start or stop the growth. Only this cycle's own layers lend their curves, so another cycle on this face may crowd the same fragment differently. A molecule that may lie on top of the layer takes almost no room, so one that evaporates slowly can pile up past a layer. A metal complex's saddle is raised as its reactants are, and any other by the mean of its two sides. There are no hydrogen bonds between unlike species, so NH3 and H2O are hindered too much. In 5678 of our rev-vdW-DF2 calculations of a fragment or a saddle in a layer of another, made after this rule was chosen, the mean rise was 0.52 eV, and 0.80 eV by this rule, whose mean error was 0.50 eV (77% of the rises' mean size). 40% of those layers were of O, CO, Cl or F, and 75% on pure metals. A full layer can jam, since a step's products need their whole size in it, which can give a false lack of growth. Growth can be very sensitive to those sizes: making one residue 7% smaller cut one cycle's a hundredfold, and giving fragments that differ only in H their own sizes, in place of one, moved some onsets by over 200 K, in several functionals alike. The model also assumes that H crowds only H, that bare metal atoms crowd only each other, that a co-reactant's own O, N, halogen, Si, B, Al or Zn species crowd only each other (but for O beside a halide or oxide precursor), and that all the rest crowd each other. In DFT's layers those groups do crowd each other. The assumption stands in for a real layer's defects and for reactions on top of it, so the groups' amounts can add up to more than a real face holds. One further run has a single group. Where a layer was calculated in two cells, and its lone fragment binds more strongly in the wider one than in the narrower, that gain is left out, as is any smaller repulsion."}, "checks_against_measurements": ["This model missed our pass mark against published processes (70% of each outcome right, and temperatures within 50 K, better than guessing their median and 75% in order). So did an earlier version, whose cases guided its changes. It ran at its own doses, on flat faces, and is fitted to no case, but wasn't built blind to any. Growth counted, self-limited or not, at any temperature that the paper tried, unless one foreign solid stayed favoured. The figures are rev-vdW-DF2's. Its new cases are too few for a pass. Of 6 processes that grew the metal, it grew it in 3, but all of those are just old cases with one more dose. In 6 that grew an oxide or a nitride, it grew no metal, but nothing else either. For 7 precursors, its temperatures of decomposition were a mean 219 K from the published ones (42% of the absolute temperature; +162 K with its sign), or 120 K (23%; +40 K) if their carbon can become graphite, against 85 K for guessing their median. Many of the published ones are only upper bounds, and one is disputed. On the old cases, which are no test of the changes, it grew the metal in 19 of the 24 that did (RPBE in 4, and rev-vdW-DF2 in 2 if every adsorbate crowds every other), and wrongly in 3 of the 11 that didn't. It was off by 78 K (16%; +58 K) in 18 lowest reported temperatures of growth, against 47 K for guessing, and by 267 K (50%; +255 K) in 8 of decomposition, or 126 K (24%; +37 K) with graphite, against 86 K. Temperatures outside 50 to 650 °C count as those ends, and without graphite 9 of the 15 precursors didn't decompose below 650 °C. Most of the processes that grew the metal burn the ligands of Ru, Rh or Ir, and none confirms the model's growth from a chloride, or of a silicide or an aluminide.", "Against the tabulated enthalpies of 26 whole reactions of 12 precursors (halides, carbonyls and RuO₄), for each molecule of precursor, the mean absolute error was 1.57 eV (47% of the mean size) in rev-vdW-DF2, 1.59 (47%) in r²SCAN+rVV10, 1.94 (57%) in optB88-vdW and 1.76 (52%) in RPBE. Every one was too far uphill in every method, so the methods' spread doesn't show this error. VASP repeated three of them in all but RPBE, and was a further 0.05 to 0.36 eV uphill (2% to 13% of the error). In rev-vdW-DF2, 93 differences between them of over 0.3 eV (5.1 on average) were 15% off, and 95% had the right sign. So rev-vdW-DF2 missed our pass mark (0.5 eV and 15%). For 3 that burn two precursors' ligands, the mean absolute error was 5.53 eV (8.9% of the mean size) in rev-vdW-DF2, 4.46 (7.1%) in r²SCAN+rVV10, 5.67 (9.1%) in optB88-vdW and 4.88 (7.8%) in RPBE. So rev-vdW-DF2 missed our pass mark (the same).", "Against 15 barriers of small molecules on Ru, Rh, Ir and NiAl, derived from measurements (three are those of functionals that match molecular beams, one of them RPBE), the mean absolute error was 0.41 eV (46% of the mean size) in rev-vdW-DF2, 0.50 (55%) in r²SCAN+rVV10, 0.35 (39%) in optB88-vdW and 0.16 (18%) in RPBE. On average rev-vdW-DF2 put the 7 from the gas 0.56 eV (77%) too low, the 5 splittings on the surface 0.29 eV (31%) too low and the 3 recombinations 0.28 eV (22%) too high. In rev-vdW-DF2, 29 differences between them of over 0.2 eV (0.87 on average) were 58% off, and 86% had the right sign. So rev-vdW-DF2 missed our pass mark (0.2 eV and 25%, with differences under 50% off and 85% right in sign). RPBE met it. Trends between faces are barely tested. No measured case had a halogen, a precursor or a large ligand, or was on Mo or a silicide.", "Against 9 binding energies of H, O and small molecules on Ru, Rh and Ir, derived from measurements, the mean absolute error was 0.33 eV (29% of the mean size) in rev-vdW-DF2, 0.49 (43%) in r²SCAN+rVV10, 0.33 (29%) in optB88-vdW and 0.29 (25%) in RPBE. In rev-vdW-DF2, all of them were too strong. RPBE's error is mostly that of NH₃ and two alkanes, which it binds too weakly or not at all. In rev-vdW-DF2, 7 differences between them of over 0.2 eV (0.61 on average) were 25% off, and 100% had the right sign. So rev-vdW-DF2 missed our pass mark (0.2 eV and 25%, with differences under 50% off and 85% right in sign). Trends between faces are barely tested. No measured case had a halogen, a precursor or a large ligand, or was on Mo or a compound."], "this_network": {"fragments": 70, "steps": {"with a saddle": 107, "with an estimated top": 3, "dropped, since a fragment of theirs falls apart by itself": 1}, "layers": 18}, "how_steps_are_given": "Each functional's list is the reaction energy and the barrier (electronic, in eV), and log10 of the rate constant per second at 200, 300 and 400 °C. All are for the bare face, and count from reactants that lie apart, so crowding changes them. A rate is the constant times each reactant's coverage, and a landing's is for one site at its dose's pressure. The bonds and the prefactor are rev-vdW-DF2's, and the prefactor goes with the electronic barrier at 300 °C. The lists of fastest steps rank only scissions, chosen transfers and desorption, and not additions or most other reverse steps, which may be faster.", "cycle": {"simulation": "rev-vdW-DF2's at 375 °C", "outcome": "self-limited growth", "its last cycle's balance for each Ir atom, to two figures, without traces but with side reactions, which an endless supply of gas can make huge": "Ir(hfac)(CO)2(g) + 5.4 NH3(g) → Ir(s) + 1.5 CF3CHO(g) + 0.14 CO2(g) + 2 HCN(g) + 2 CO(g) + 5.9 H2(g) + 1.7 N2(g) + 0.058 NO(g) + 0.22 H2O(g) + 1.6 HF(g)", "route": "One closed route along that cycle's net flows, for one unit of Ir. Others run beside it, so its net reaction needn't be the balance.", "net": {"reaction": "Ir(hfac)(CO)2(g) + NH3(g) → Ir(s) + 2 CF3CHO(g) + HCN(g) + 2 CO(g) + 1/2 H2(g)", "electronic energy, and free energy at 200, 300 and 400 °C with each gas at 1 bar, in eV": {"rev-vdW-DF2": [4.14, 0.94, 0.36, -0.22], "r²SCAN+rVV10": [4.55, 1.35, 0.76, 0.19], "optB88-vdW": [4.1, 0.9, 0.32, -0.26], "RPBE": [3.69, 0.49, -0.09, -0.67]}, "agreement": "The functionals disagree on the sign at 300 °C, where they differ by up to 0.85 eV, or 222% of its mean size.", "by_other_methods": {"about": "Enthalpy at 298 K, partly from measurement. The gases and the solid's free atoms are in each method, in Gaussians, with rev-vdW-DF2's vibrations. The atoms condense by their elements' measured enthalpies of sublimation (CRC Handbook, 2000), and a compound forms from its elements in rev-vdW-DF2. It has no spin–orbit coupling, whose lowering of a heavy atom would put deposition further downhill. No rate or simulation uses it. Against the tabulated enthalpies of 12 reductions of gaseous halides and oxides by H₂, the mean absolute error was 0.46 eV (20% of the mean size) in ωB97M-V, 0.55 (23%) in ωB97M(2) and 0.35 (15%) in CCSD(T). So ωB97M-V missed our pass mark (0.5 eV and 15%). On the 26 reactions by which the slabs' methods were checked, the mean absolute error was 0.72 eV (21% of the mean size) in ωB97M-V, 0.85 (25%) in ωB97M(2) and 0.32 (9.4%) in CCSD(T). On the 3 that burn ligands, the mean absolute error was 1.68 eV (2.7% of the mean size) in ωB97M-V, 1.68 (2.7%) in ωB97M(2) and 0.32 (2.1%) in CCSD(T) (on the 1 that gave a value). No scored case had Rh or Ir.", "enthalpy_at_25_°C_eV": {"CCSD(T)": 3.14, "ωB97M-V": 3.01, "ωB97M(2)": 3.66}}}, "doses": [{"dose": "Ir(hfac)(CO)2", "sum": "Ir(hfac)(CO)2(g) → Ir(s) + CC(CF3)O* + CF3CHO(g) + 2 CO(g)", "steps": [{"step": "Ir(hfac)(CO)2(g) → Ir(hfac)(CO)2*", "rev-vdW-DF2": [-2.85, 0.0, 3.6, 3.5, 3.5], "r²SCAN+rVV10": [-3.62, 0.0, 3.6, 3.5, 3.5], "optB88-vdW": [-2.84, 0.0, 3.6, 3.5, 3.5], "RPBE": [-0.07, 0.0, -2.3, -2.4, -2.4]}, {"step": "Ir(hfac)(CO)2* → Ir(hfac)(CO)* + CO*", "rev-vdW-DF2": [-0.17, 0.32, 9.6, 10.3, 10.7], "r²SCAN+rVV10": [-0.23, 0.28, 10.1, 10.6, 11.0], "optB88-vdW": [-0.2, 0.3, 9.8, 10.4, 10.8], "RPBE": [-0.38, 0.22, 10.6, 11.1, 11.4], "bonds_at_the_saddle": "Ir–C 2.92 Å", "log10_prefactor": 13.1}, {"step": "Ir(hfac)(CO)* → Ir(CO)* + hfac*", "note": "Its top is the highest of several saddles.", "rev-vdW-DF2": [0.27, 0.68, 5.7, 6.9, 7.8], "r²SCAN+rVV10": [0.24, 0.67, 5.9, 7.1, 7.9], "optB88-vdW": [0.35, 0.74, 5.1, 6.4, 7.4], "RPBE": [0.34, 0.74, 5.1, 6.4, 7.4], "bonds_at_the_saddle": "Ir–O 3.19 Å", "log10_prefactor": 13.0}, {"step": "hfac* → CHC(CF3)O* + CF3CO*", "rev-vdW-DF2": [-0.39, 0.44, 8.8, 9.6, 10.2], "r²SCAN+rVV10": [-0.33, 0.55, 7.6, 8.6, 9.3], "optB88-vdW": [-0.39, 0.38, 9.4, 10.1, 10.6], "RPBE": [-1.02, 0.1, 12.4, 12.6, 12.7], "bonds_at_the_saddle": "C–C 2.14 Å", "log10_prefactor": 13.5}, {"step": "CHC(CF3)O* → CC(CF3)O* + H*", "rev-vdW-DF2": [0.11, 0.6, 8.2, 9.1, 9.7], "r²SCAN+rVV10": [-0.02, 0.49, 9.4, 10.1, 10.5], "optB88-vdW": [0.19, 0.71, 7.1, 8.2, 8.9], "RPBE": [0.34, 0.85, 5.6, 6.9, 7.9], "bonds_at_the_saddle": "C–H 1.54 Å", "log10_prefactor": 14.4}, {"step": "CF3CO* + H* → CF3CHO*", "rev-vdW-DF2": [0.53, 0.71, 3.9, 5.3, 6.2], "r²SCAN+rVV10": [0.58, 0.8, 3.0, 4.5, 5.6], "optB88-vdW": [0.51, 0.72, 3.8, 5.2, 6.2], "RPBE": [0.7, 0.79, 3.2, 4.6, 5.7], "bonds_at_the_saddle": "C–H 1.20 Å", "log10_prefactor": 11.6}, {"step": "CF3CHO* → CF3CHO(g)", "rev-vdW-DF2": [1.14, 1.14, 7.0, 9.0, 10.3], "r²SCAN+rVV10": [1.5, 1.5, 3.2, 5.8, 7.6], "optB88-vdW": [1.15, 1.15, 6.9, 8.9, 10.2], "RPBE": [0.02, 0.02, 13.0, 13.1, 13.1], "log10_prefactor": 19.0}, {"step": "Ir(CO)* → Ir* + CO*", "rev-vdW-DF2": [0.11, 0.48, 7.4, 8.2, 8.8], "r²SCAN+rVV10": [0.08, 0.45, 7.6, 8.4, 9.0], "optB88-vdW": [0.12, 0.52, 6.9, 7.9, 8.5], "RPBE": [0.26, 0.73, 4.7, 6.0, 7.0], "bonds_at_the_saddle": "Ir–C 2.27 Å", "log10_prefactor": 12.4}, {"step": "CO* → CO(g)", "times": "2", "rev-vdW-DF2": [2.18, 2.18, -6.5, -2.7, 0.0], "r²SCAN+rVV10": [2.43, 2.43, -9.2, -4.8, -1.8], "optB88-vdW": [2.13, 2.13, -6.0, -2.3, 0.4], "RPBE": [1.8, 1.8, -2.5, 0.7, 2.9], "log10_prefactor": 16.5}, {"step": "Ir* → Ir(s)", "reaction_energy_eV": {"rev-vdW-DF2": -1.83, "r²SCAN+rVV10": -1.93, "optB88-vdW": -1.73, "RPBE": -1.72}}]}, {"dose": "NH3", "sum": "CC(CF3)O* + NH3(g) → CF3CHO(g) + HCN(g) + 1/2 H2(g)", "steps": [{"step": "CC(CF3)O* → CF3CO* + C*", "rev-vdW-DF2": [-0.12, 0.64, 6.4, 7.6, 8.4], "r²SCAN+rVV10": [-0.22, 0.62, 6.6, 7.8, 8.6], "optB88-vdW": [-0.13, 0.65, 6.3, 7.5, 8.4], "RPBE": [-0.18, 0.63, 6.5, 7.7, 8.5], "bonds_at_the_saddle": "C–C 2.04 Å", "log10_prefactor": 13.3}, {"step": "NH3(g) → NH3*", "rev-vdW-DF2": [-1.3, 0.0, 5.3, 5.2, 5.2], "r²SCAN+rVV10": [-1.48, 0.0, 5.3, 5.2, 5.2], "optB88-vdW": [-1.28, 0.0, 5.3, 5.2, 5.2], "RPBE": [-0.74, 0.0, 5.3, 5.2, 5.2]}, {"step": "NH3* → NH2* + H*", "rev-vdW-DF2": [0.3, 1.32, 0.7, 2.7, 4.2], "r²SCAN+rVV10": [0.25, 1.41, -0.3, 2.0, 3.6], "optB88-vdW": [0.33, 1.33, 0.5, 2.6, 4.1], "RPBE": [0.44, 1.38, 0.0, 2.2, 3.8], "bonds_at_the_saddle": "N–H 1.66 Å", "log10_prefactor": 14.3}, {"step": "NH2* → NH* + H*", "rev-vdW-DF2": [-0.21, 1.04, 3.8, 5.5, 6.6], "r²SCAN+rVV10": [-0.25, 1.05, 3.7, 5.4, 6.6], "optB88-vdW": [-0.19, 1.1, 3.2, 5.0, 6.2], "RPBE": [-0.15, 1.13, 2.9, 4.7, 6.0], "bonds_at_the_saddle": "N–H 1.36 Å", "log10_prefactor": 14.6}, {"step": "NH* → H* + N*", "rev-vdW-DF2": [0.21, 1.19, 2.1, 4.1, 5.5], "r²SCAN+rVV10": [0.14, 1.21, 2.0, 4.0, 5.4], "optB88-vdW": [0.23, 1.24, 1.6, 3.7, 5.1], "RPBE": [0.23, 1.2, 2.1, 4.1, 5.5], "bonds_at_the_saddle": "N–H 1.41 Å", "log10_prefactor": 14.6}, {"step": "CF3CO* + H* → CF3CHO*", "values": "as above"}, {"step": "CF3CHO* → CF3CHO(g)", "values": "as above"}, {"step": "C* + N* → CN*", "rev-vdW-DF2": [0.52, 2.03, -7.8, -4.0, -1.4], "r²SCAN+rVV10": [0.6, 2.18, -9.3, -5.3, -2.5], "optB88-vdW": [0.37, 2.03, -7.7, -4.0, -1.4], "RPBE": [0.28, 1.96, -7.0, -3.4, -0.8], "bonds_at_the_saddle": "C–N 1.79 Å", "log10_prefactor": 13.8}, {"step": "CN* + H* → HCN*", "rev-vdW-DF2": [-0.1, 0.95, 2.7, 4.4, 5.6], "r²SCAN+rVV10": [0.01, 1.07, 1.4, 3.3, 4.7], "optB88-vdW": [-0.05, 1.04, 1.8, 3.6, 4.9], "RPBE": [-0.02, 1.02, 2.0, 3.8, 5.1], "bonds_at_the_saddle": "C–H 1.32 Å", "log10_prefactor": 12.8}, {"step": "HCN* → HCN(g)", "rev-vdW-DF2": [1.42, 1.42, 2.4, 5.0, 6.7], "r²SCAN+rVV10": [1.67, 1.67, -0.2, 2.8, 4.9], "optB88-vdW": [1.27, 1.27, 3.9, 6.2, 7.8], "RPBE": [0.67, 0.67, 10.3, 11.5, 12.3], "log10_prefactor": 17.4}, {"step": "2 H* → H2*", "times": "1/2", "rev-vdW-DF2": [0.96, 1.01, 4.0, 6.0, 7.3], "r²SCAN+rVV10": [1.18, 1.19, 2.2, 4.4, 6.0], "optB88-vdW": [0.88, 0.95, 4.7, 6.5, 7.8], "RPBE": [0.77, 0.93, 4.9, 6.7, 7.9], "bonds_at_the_saddle": "H–H 0.76 Å", "log10_prefactor": 14.9}, {"step": "H2* → H2(g)", "times": "1/2", "rev-vdW-DF2": [0.05, 0.05, 11.1, 11.0, 11.0], "r²SCAN+rVV10": [0.06, 0.06, 11.0, 10.9, 10.9], "optB88-vdW": [0.06, 0.06, 11.0, 10.9, 10.9], "RPBE": [-0.02, 0.0, 11.8, 11.6, 11.5], "log10_prefactor": 11.4}]}]}, "competing_reactions": {"fastest_steps_of_each_reactant_and_ligand": {"Ir(hfac)(CO)2*": [{"step": "Ir(hfac)(CO)2* → Ir(hfac)(CO)* + CO*", "values": "as above"}, {"step": "Ir(hfac)(CO)2* → Ir(CO)2* + hfac*", "note": "Its top is the highest of several saddles.", "rev-vdW-DF2": [0.14, 0.85, 4.2, 5.8, 6.9], "r²SCAN+rVV10": [0.12, 0.81, 4.6, 6.1, 7.2], "optB88-vdW": [0.18, 0.87, 3.9, 5.6, 6.7], "RPBE": [-0.08, 0.88, 3.9, 5.5, 6.7], "bonds_at_the_saddle": "Ir–O 2.31 Å", "log10_prefactor": 13.3}, {"step": "Ir(hfac)(CO)2* → Ir(CF3C(O)CC(CF3)O)(CO)2* + H*", "rev-vdW-DF2": [-0.1, 1.06, 3.5, 5.3, 6.6], "r²SCAN+rVV10": [-0.16, 1.05, 3.7, 5.4, 6.7], "optB88-vdW": [0.01, 1.18, 2.2, 4.2, 5.6], "RPBE": [-0.15, 1.0, 4.1, 5.8, 7.0], "bonds_at_the_saddle": "C–H 1.47 Å", "log10_prefactor": 14.6}, {"step": "Ir(hfac)(CO)2* → Ir(hfac)(CO)2(g)", "rev-vdW-DF2": [2.85, 2.85, -10.7, -5.4, -1.8], "r²SCAN+rVV10": [3.62, 3.62, -18.9, -12.2, -7.5], "optB88-vdW": [2.84, 2.84, -10.7, -5.4, -1.7], "RPBE": [0.07, 0.07, 13.0, 13.1, 13.1], "log10_prefactor": 19.6}], "NH3*": [{"step": "NH3* + F* → NH2* + HF*", "rev-vdW-DF2": [0.38, 0.84, 5.1, 6.6, 7.6], "r²SCAN+rVV10": [0.49, 0.97, 3.8, 5.4, 6.6], "optB88-vdW": [0.44, 0.86, 5.0, 6.4, 7.5], "RPBE": [0.29, 0.76, 6.1, 7.3, 8.2], "bonds_at_the_saddle": "N–H 1.88 Å, H–F 0.96 Å", "log10_prefactor": 14.0}, {"step": "hfac* + NH3* → Hhfac* + NH2*", "rev-vdW-DF2": [0.27, 0.77, 4.5, 5.8, 6.7], "r²SCAN+rVV10": [0.28, 0.83, 3.9, 5.3, 6.3], "optB88-vdW": [0.32, 0.75, 4.7, 5.9, 6.8], "RPBE": [0.36, 0.82, 3.9, 5.3, 6.3], "bonds_at_the_saddle": "N–H 2.14 Å, O–H 1.01 Å", "log10_prefactor": 12.6}, {"step": "NH3* → NH3(g)", "rev-vdW-DF2": [1.3, 1.3, 2.8, 4.9, 6.5], "r²SCAN+rVV10": [1.48, 1.48, 0.9, 3.4, 5.2], "optB88-vdW": [1.28, 1.28, 3.1, 5.2, 6.7], "RPBE": [0.74, 0.74, 8.8, 9.9, 10.7], "log10_prefactor": 16.4}, {"step": "NH3* → NH2* + H*", "values": "as above"}], "CO*": [{"step": "CO* → CO(g)", "values": "as above"}, {"step": "CO* → C* + O*", "rev-vdW-DF2": [1.25, 3.12, -20.5, -14.8, -10.8], "r²SCAN+rVV10": [1.18, 3.24, -21.8, -15.9, -11.8], "optB88-vdW": [1.36, 3.23, -21.7, -15.8, -11.7], "RPBE": [1.66, 3.49, -24.5, -18.1, -13.6], "bonds_at_the_saddle": "C–O 1.82 Å", "log10_prefactor": 12.6}], "hfac*": [{"step": "hfac* → CHC(CF3)O* + CF3CO*", "values": "as above"}, {"step": "hfac* → CF3C(O)CC(CF3)O* + H*", "rev-vdW-DF2": [-0.09, 0.68, 7.6, 8.6, 9.4], "r²SCAN+rVV10": [-0.07, 0.7, 7.4, 8.5, 9.3], "optB88-vdW": [-0.1, 0.78, 6.6, 7.8, 8.6], "RPBE": [-0.44, 0.65, 7.9, 8.9, 9.6], "bonds_at_the_saddle": "C–H 1.54 Å", "log10_prefactor": 14.6}, {"step": "hfac* + NH3* → Hhfac* + NH2*", "values": "as above"}]}, "the_precursor_alone": {"about": "One dose and purge of the precursor on the clean face at 400 °C, in rev-vdW-DF2's simulation.", "gases_given_off_less_taken_up_per_nm2": {"CO(g)": 6.2, "Ir(hfac)(CO)2(g)": -3.1, "CF3CHO(g)": 2.1, "H2(g)": 0.48, "CO2(g)": 0.32, "HF(g)": 0.11, "O2(g)": 0.1}, "left_on_each_nm2": {"CF*": 4.5, "CF3C(O)CC(CF3)O*": 1.1, "O*": 0.77, "CC(CF3)O*": 0.41, "CF3CO*": 0.15}, "one_of_its_routes": "Ir(hfac)(CO)2(g) → Ir(s) + CF3C(O)CC(CF3)O* + 2 CO(g) + 1/2 H2(g)", "steps": [{"step": "Ir(hfac)(CO)2(g) → Ir(hfac)(CO)2*", "values": "as above"}, {"step": "Ir(hfac)(CO)2* → Ir(hfac)(CO)* + CO*", "values": "as above"}, {"step": "Ir(hfac)(CO)* → Ir(CO)* + hfac*", "values": "as above"}, {"step": "hfac* → CF3C(O)CC(CF3)O* + H*", "values": "as above"}, {"step": "Ir(CO)* → Ir* + CO*", "values": "as above"}, {"step": "CO* → CO(g)", "times": "2", "values": "as above"}, {"step": "2 H* → H2*", "times": "1/2", "values": "as above"}, {"step": "H2* → H2(g)", "times": "1/2", "values": "as above"}, {"step": "Ir* → Ir(s)", "values": "as above"}]}, "by_thermodynamics": {"about": "Each reactant's most favourable overall reaction by itself or with the film, whatever its rate, among the calculated solids and this network's gases, by rev-vdW-DF2's free energy at 300 °C.", "Ir(hfac)(CO)2": {"reaction": "Ir(hfac)(CO)2(g) → 5/6 IrF6(s) + 1/6 Ir(s) + 5 C(s) + 2 CO2(g) + HF(g)", "electronic energy, and free energy at 200, 300 and 400 °C with each gas at 1 bar, in eV": {"rev-vdW-DF2": [-0.59, -1.8, -2.03, -2.26], "r²SCAN+rVV10": [-0.62, -1.82, -2.05, -2.28], "optB88-vdW": [-0.9, -2.1, -2.33, -2.56], "RPBE": [0.02, -1.19, -1.42, -1.65]}, "agreement": "The functionals agree on the sign at 300 °C, where they differ by up to 0.91 eV, or 46% of its mean size."}, "NH3": {"reaction": "NH3(g) → 3/2 H2(g) + 1/2 N2(g)", "electronic energy, and free energy at 200, 300 and 400 °C with each gas at 1 bar, in eV": {"rev-vdW-DF2": [0.84, -0.01, -0.12, -0.24], "r²SCAN+rVV10": [0.99, 0.14, 0.03, -0.09], "optB88-vdW": [0.77, -0.08, -0.19, -0.31], "RPBE": [0.8, -0.05, -0.16, -0.28]}, "agreement": "The functionals disagree on the sign at 300 °C, where they differ by up to 0.22 eV, or 176% of its mean size."}}, "decomposition_in_the_gas": {"method": "Single points in Gaussian bases in our DFT code, on PBE0-D3(BJ) structures, for the single steps that a search with the learned potential OrbMol-v2 found likeliest. Saddles have transition-state theory's rates, and bonds that break without one a ceiling, from rejoining at every collision. The rates are for 10 Pa of the vapour in 100 Pa of N2, and are forward ones alone, so less is lost where the products rejoin. Surfaces, chains and routes of several steps aren't counted, and can be far faster. Against 5 measured rates of silanes' and aluminium alkyls' eliminations at high pressure, the rates were off by a mean factor of 18.1 in ωB97M-V, 19.8 in PBE0-D3(BJ) and 86.0 in r²SCAN-D4. As free-energy barriers, in ωB97M-V, 8 differences between them of over 0.2 eV (0.68 on average) were 29% off, and 100% had the right sign. So ωB97M-V missed our pass mark (tenfold, with differences under 50% off and 85% right in sign). No transition metal's rate was checked, nor the slowing at low pressure. These rates aren't in the simulation.", "Ir(hfac)(CO)2": {"fastest_at_400_°C": "Ir(hfac)(CO)2 → Ir(hfac)(CO) + CO", "log10 of a ceiling on the calculated channels' forward rate per second at 200, 300 and 400 °C": {"ωB97M-V": [-11.9, -6.6, -2.9], "PBE0-D3(BJ)": [-14.6, -9.0, -4.9], "r²SCAN-D4": [-12.3, -7.7, -4.5], "ωB97M(2)": [-13.8, -8.2, -4.3], "CCSD(T)": [-13.0, -7.5, -3.6]}}, "NH3": {"fastest_at_400_°C": "NH3 → NH2 + H", "log10 of a ceiling on the calculated channels' forward rate per second at 200, 300 and 400 °C": {"ωB97M-V": [-38.2, -29.6, -23.6], "PBE0-D3(BJ)": [-36.8, -28.6, -22.7], "r²SCAN-D4": [-36.3, -28.1, -22.3], "ωB97M(2)": [-38.4, -29.8, -23.8], "CCSD(T)": [-37.9, -29.4, -23.5]}}}}, "simulated_growth": {"about": "Simulated every 25 °C. Growth is the metal's atoms a nm² in the last cycle, and counts from 0.15. It's unlimited, as in chemical vapour deposition, if it's over 30 or if a dose of the precursor by itself still deposits over a quarter as much after 200 to 1,900 s of it, on the shared steps, which lack any traps or routes that this cycle's add. That deposit may then still be changing, by tenfold or more. What one reactant deposits otherwise is named at about that share, and etching is a net loss of the metal. Such rates assume an endless supply of gas. Self-limited growth needn't be saturated, since the cycle may clear the residues that stop a reactant by itself. A window is where growth is self-limited, the metal's share of the deposit is within 9 at.% of the film's, the precursor doesn't go on depositing with its residues, and no foreign solid is named. One is named only if it's favoured at the end of every dose (in unlimited growth, of the precursor's), among the elements and the incomplete set of compounds, nearly all binary, that were calculated. The face also has to hold over one atom a nm² of each of its foreign elements, even if only in whole ligands, so a solid may be favoured within a window too. Of several, the one that gains most for each of its atoms is named, though another may be more stable. All four functionals put every checked deposition from a halide, a carbonyl or RuO4 too far uphill, by about half of its enthalpy's mean size, so a lack of growth, or etching, may be false even where they agree.", "doubt": "The precursor's carbon has no sink in the model's main runs, so any that stays shuts the face, and limits the growth by assumption. A lack of deposition by the precursor alone, or a window's upper end, is therefore no sign that it's stable. In the other limit, if its carbon can also become graphite with no barrier, which may be too easy, the precursor alone still stops up to 650 °C in rev-vdW-DF2. Other residues, or fragments that don't reach bare C, can still shut the face, so that is no sign of stability either. Whether rev-vdW-DF2 has a window rests on which adsorbates are assumed to crowd each other.", "rev-vdW-DF2": {"outcomes": {"50 to 225 °C": "no growth of Ir, with solid C favoured", "250 to 300 °C": "self-limited growth, with solid C favoured", "325 to 650 °C": "self-limited growth"}, "°C": [100, 150, 200, 250, 300, 350, 400], "Ir in a cycle": [0, 0.014, 0.0073, 0.47, 2.6, 3.3, 3.1], "Ir from the precursor alone, with no sink for its carbon": [0, 0.011, 0, 0, 0, 0, 0], "Ir from the precursor alone, if its residues can form solids, and its carbon graphite, with no barrier": [0, 0.013, 0, 0, 0, 0, 0], "still_changing_in_the_last_cycle": "150 °C", "C left in broken ligands by its first dose": [6.0, 6.3, 6.9, 11, 12, 12, 11], "at_225_°C_where_the_cycles_give_no_growth": {"left_on_each_nm2": {"N*": 6.1, "CC(CF3)O*": 2.9, "CH*": 2.1}, "most_limiting_step": "C* + N* → CN*, in the dose and purge of NH3. Its barrier on the bare face is 2.03 eV. Made ten times faster both ways, it raises the growth a few cycles later from 0.04 to 0.57, the most of 20 tried that pile up no residue. Over the last 20 of 200 more cycles the mean growth is 0.47 with that haste, and 0.04 without."}}, "r²SCAN+rVV10": {"outcomes": {"50 to 275 °C": "no growth of Ir, with solid C favoured", "300 to 325 °C": "self-limited growth, with solid C favoured", "350 to 650 °C": "self-limited growth"}, "°C": [100, 150, 200, 250, 300, 350, 400], "Ir in a cycle": [0, 0.0099, 0, 0.12, 0.51, 3.0, 3.6], "Ir from the precursor alone, with no sink for its carbon": [0, 0, 0, 0, 0, 0, 0], "Ir from the precursor alone, if its residues can form solids, and its carbon graphite, with no barrier": [0, 0, 0.0057, 0, 0, 0, 0], "still_changing_in_the_last_cycle": "175 and 275 °C", "earlier_cycles_that_did_grow_where_the_last_doesn't,_if_ten_or_more": {"200 °C": 12, "250 °C": 25, "275 °C": 90}, "C left in broken ligands by its first dose": [6.8, 6.3, 6.6, 8.8, 12, 12, 12], "at_275_°C_where_the_cycles_give_no_growth": {"left_on_each_nm2": {"CF*": 9.4, "N*": 6.5, "CN*": 0.14, "CF3CO*": 0.1}, "most_limiting_step": "CF* → C* + F*, in the dose and purge of NH3. Its barrier on the bare face is 1.59 eV. Made ten times faster both ways, it raises the growth a few cycles later from 0.14 to 0.29, the most of 40 tried that pile up no residue. Over the last 20 of 200 more cycles the mean growth is 0.38 with that haste, and 0.13 without."}}, "optB88-vdW": {"outcomes": {"50 to 225 °C": "no growth of Ir, with solid C favoured", "250 to 300 °C": "self-limited growth, with solid C favoured", "325 to 650 °C": "self-limited growth"}, "°C": [100, 150, 200, 250, 300, 350, 400], "Ir in a cycle": [0, 0.0092, 0.0085, 0.16, 2.2, 3.3, 3.1], "Ir from the precursor alone, with no sink for its carbon": [0, 0.016, 0, 0, 0, 0, 0], "Ir from the precursor alone, if its residues can form solids, and its carbon graphite, with no barrier": [0, 0.018, 0, 0, 0, 0, 0], "still_changing_in_the_last_cycle": "150 and 275 °C", "earlier_cycles_that_did_grow_where_the_last_doesn't,_if_ten_or_more": {"175 °C": 11}, "C left in broken ligands by its first dose": [6.4, 6.5, 7.6, 12, 13, 13, 12], "at_225_°C_where_the_cycles_give_no_growth": {"left_on_each_nm2": {"N*": 5.8, "CC(CF3)O*": 2.5, "CH*": 2.4, "CH2C*": 0.35}, "most_limiting_step": "CF3CO* + H* → CF3CHO*, in the dose and purge of NH3. Its barrier on the bare face is 0.72 eV. Made ten times faster both ways, it raises the growth a few cycles later from 0.025 to 0.11, the most of 17 tried that pile up no residue. Over the last 20 of 200 more cycles the mean growth is 0.042 with that haste, and 0.024 without."}}, "RPBE": {"outcomes": {"50 to 650 °C": "no growth of Ir"}, "°C": [100, 150, 200, 250, 300, 350, 400], "Ir in a cycle": [0, 0, 0, 0, 0, 0, 0], "Ir from the precursor alone, with no sink for its carbon": [0, 0, 0, 0, 0, 0, 0], "Ir from the precursor alone, if its residues can form solids, and its carbon graphite, with no barrier": [0, 0, 0, 0, 0, 0, 0], "C left in broken ligands by its first dose": [0, 0, 0, 0, 0, 0, 0], "at_400_°C_where_the_cycles_give_no_growth": {"left_on_each_nm2": {"N*": 3.9}, "most_limiting_step": "Ir(hfac)(CO)2* → Ir(hfac)(CO)* + CO*, in the dose and purge of Ir(hfac)(CO)2. Its barrier on the bare face is 0.22 eV. Made ten times faster both ways, it raises the growth a few cycles later from 0.002 to 0.011, the most of 36 tried that pile up no residue. Over the last 20 of 200 more cycles the mean growth is 0.013 with that haste, and 0.002 without."}}, "rev-vdW-DF2, if every adsorbate crowds every other": {"50 to 300 °C": "no growth of Ir, with solid C favoured", "325 °C": "self-limited growth, with solid C favoured", "350 to 375 °C": "no growth of Ir, with solid C favoured", "400 to 425 °C": "self-limited growth, with solid C favoured", "450 to 650 °C": "self-limited growth"}}, "one_simulated_cycle": {"about": "Cycle 4 of rev-vdW-DF2's simulation at 375 °C, on each nm². Only the largest amounts are given.", "doses": [{"dose": "Ir(hfac)(CO)2", "gases_given_off_less_taken_up": {"CO(g)": 6.3, "Ir(hfac)(CO)2(g)": -3.2, "CF3CHO(g)": 2.2, "H2(g)": 0.45, "NO(g)": 0.18, "CO2(g)": 0.17, "N2(g)": 0.1}, "left_after_its_purge": {"N*": 4.4, "CF*": 2.7, "CC(CF3)O*": 1.4, "CF3C(O)CC(CF3)O*": 0.83, "O*": 0.52, "CF3CO*": 0.15}}, {"dose": "NH3", "gases_given_off_less_taken_up": {"H2(g)": 19, "NH3(g)": -18, "HCN(g)": 6.3, "N2(g)": 5.4, "HF(g)": 5.1, "CF3CHO(g)": 2.5, "H2O(g)": 0.72}, "left_after_its_purge": {"N*": 4.8}}]}, "simulated_window_up_to_400_°C": {"rev-vdW-DF2": "325 to 400 °C", "r²SCAN+rVV10": "350 to 400 °C", "optB88-vdW": "325 to 400 °C", "RPBE": "none", "agreement": "The functionals disagree on whether there is one.", "rev-vdW-DF2, if every adsorbate crowds every other": "none", "what the precursor's own deposition leaves of each window if its carbon can also become graphite with no barrier": {"rev-vdW-DF2": "325 to 400 °C", "r²SCAN+rVV10": "350 to 400 °C", "optB88-vdW": "325 to 400 °C"}, "caveat": "Within rev-vdW-DF2's window, a long dose of the precursor by itself favours solid C. It might go on decomposing on that solid, which the model can't show, so a real window may end far lower.", "solids_within_a_cycle": "At 375 °C rev-vdW-DF2 favours solid C after Ir(hfac)(CO)2, by 0.83 eV an atom. The model keeps such atoms on top, for another dose to remove, so a real film may be less pure, or that solid.", "self-limited growth, without the window's other conditions": {"rev-vdW-DF2": "250 to 400 °C", "r²SCAN+rVV10": "300 to 400 °C", "optB88-vdW": "250 to 400 °C", "RPBE": "none"}}}